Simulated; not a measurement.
{"material": "amorphous Ta₀.₇Dy₀.₃O₂.₂ on GaN", "family": "amorphous insulators on GaN and silicon carbide", "design": {"channel": "GaN", "host": "Ta", "guest": "Dy", "share": 0.3, "nitrogen": 0}, "what": "one periodic stack of amorphous Ta₀.₇Dy₀.₃O₂.₂ and GaN(0001), with two interfaces", "formula": "Dy9Ga120Ta21H18N120O75", "method": "Quenched from the melt with the learned potential PET-MAD, and partly relaxed in r²SCAN (our DFT code) with the channel's inner planes held. The barriers use this stack's line-up, HSE06 edges for the channel, and dielectric-dependent PBE0 edges for the vibrating glass. The channel is two mirrored halves, whose backs are capped with hydrogen and face each other across a gap.", "check_against_measurements": {"summary": "Barriers for holes were compared with 18 photoemission values from three groups, mostly of simple oxides on GaN. A change of insulator within one group's values was 0.63 eV off, against 1.03 eV for predicting no change, but among the metal oxides alone it was hardly better than predicting no change. Barriers for electrons failed the same check (1.6 eV off, no better than no change), and oxynitrides, the interface's own dipole and the other properties are unchecked.", "properties": {"barrier for holes": {"bar": "missed, with an error in a change of 0.63 eV, where 0.5 was allowed and predicting no change gives 1.03", "least_change_taken_as_resolved": "0.65 eV"}}, "failed": {"barrier for electrons": "an error in a change of 1.63 eV, against a bar of 0.50 and 1.60 for predicting no change"}}, "caveats": ["The learned potential treated Dy as Y. DFT has Dy with its 4f shell in the core, so the edges leave out any 4f levels.", "The hybrid's gaps of these glasses can miss those of real films by about 2 eV either way. Silica's is 9.9 eV against a measured 8.9 (Afanas'ev and Stesmans, 2000), and MgO's barriers on GaN are 2.3 eV for holes and 0.1 for electrons, against a measured 1.2 and 2.8 (Supardan and colleagues, 2019)."], "caution": "Some of these results are doubtful; see the notes after them.", "against_photoemission": "This very pair wasn't compared. In the check's Ta₂O₅ on GaN, the insulator's conduction edge over the channel's valence edge is 0.78 eV above one group's measured value, and the barrier for holes is 0.44 eV above one group's measured value. This design may miss by another amount.", "quench_ps": 13.8, "barriers_ev": {"electrons": 1.44, "holes": 1.242}, "r2scan_gap_at_one_k_point_ev": 2.391, "largest_force_left_ev_angstrom": 0.476, "structure_from_learned_potential": {"lattice_angstrom": [[9.567, 5.524, 0.0], [-9.567, 5.524, 0.0], [0.0, 0.0, 46.547]], "sites_fractional": [["Ga", 0.9954, 0.4988, 0.6012], ["Ga", 0.1641, 0.8316, 0.6048], ["Ga", 0.9967, 0.0017, 0.6037], ["Ga", 0.1608, 0.3316, 0.6034], ["Ga", 0.3293, 0.6659, 0.6033], ["Ga", 0.3283, 0.1635, 0.6059], ["Ga", 0.4982, 0.4979, 0.6012], ["Ga", 0.6681, 0.8311, 0.6015], ["Ga", 0.4995, 0.0039, 0.6028], ["Ga", 0.6655, 0.3331, 0.6008], ["Ga", 0.8337, 0.6661, 0.6024], ["Ga", 0.8282, 0.1625, 0.6007], ["N", 0.1643, 0.6653, 0.5888], ["N", 0.3307, 0.9999, 0.5896], ["N", 0.1649, 0.1677, 0.5899], ["N", 0.3296, 0.4985, 0.5896], ["N", 0.4984, 0.833, 0.5907], ["N", 0.4949, 0.3285, 0.5896], ["N", 0.666, 0.6639, 0.5879], ["N", 0.8312, 0.9984, 0.5877], ["N", 0.6646, 0.166, 0.5874], ["N", 0.8315, 0.5004, 0.5878], ["N", 0.9987, 0.8356, 0.59], ["N", 0.9957, 0.3311, 0.5889], ["Ga", 0.1667, 0.6673, 0.5472], ["Ga", 0.3326, 0.0003, 0.5479], ["Ga", 0.1668, 0.1667, 0.5478], ["Ga", 0.3325, 0.4998, 0.5473], ["Ga", 0.4998, 0.8335, 0.5476], ["Ga", 0.4985, 0.3317, 0.5473], ["Ga", 0.6671, 0.6663, 0.5466], ["Ga", 0.8337, 0.9997, 0.5465], ["Ga", 0.6662, 0.1662, 0.5463], ["Ga", 0.8332, 0.5004, 0.5464], ["Ga", 0.0003, 0.834, 0.5477], ["Ga", 0.9998, 0.333, 0.5469], ["N", 0.0, 0.5, 0.5332], ["N", 0.1667, 0.8333, 0.5332], ["N", 0.0, 0.0, 0.5332], ["N", 0.1667, 0.3333, 0.5332], ["N", 0.3333, 0.6667, 0.5332], ["N", 0.3333, 0.1667, 0.5332], ["N", 0.5, 0.5, 0.5332], ["N", 0.6667, 0.8333, 0.5332], ["N", 0.5, 0.0, 0.5332], ["N", 0.6667, 0.3333, 0.5332], ["N", 0.8333, 0.6667, 0.5332], ["N", 0.8333, 0.1667, 0.5332], ["Ga", 0.0, 0.5, 0.4912], ["Ga", 0.1667, 0.8333, 0.4912], ["Ga", 0.0, 0.0, 0.4912], ["Ga", 0.1667, 0.3333, 0.4912], ["Ga", 0.3333, 0.6667, 0.4912], ["Ga", 0.3333, 0.1667, 0.4912], ["Ga", 0.5, 0.5, 0.4912], ["Ga", 0.6667, 0.8333, 0.4912], ["Ga", 0.5, 0.0, 0.4912], ["Ga", 0.6667, 0.3333, 0.4912], ["Ga", 0.8333, 0.6667, 0.4912], ["Ga", 0.8333, 0.1667, 0.4912], ["N", 0.1667, 0.6667, 0.4774], ["N", 0.3333, 1.0, 0.4774], ["N", 0.1667, 0.1667, 0.4774], ["N", 0.3333, 0.5, 0.4774], ["N", 0.5, 0.8333, 0.4774], ["N", 0.5, 0.3333, 0.4774], ["N", 0.6667, 0.6667, 0.4774], ["N", 0.8333, 1.0, 0.4774], ["N", 0.6667, 0.1667, 0.4774], ["N", 0.8333, 0.5, 0.4774], ["N", 0.0, 0.8333, 0.4774], ["N", 1.0, 0.3333, 0.4774], ["Ga", 0.1667, 0.6667, 0.4354], ["Ga", 0.3333, 1.0, 0.4354], ["Ga", 0.1667, 0.1667, 0.4354], ["Ga", 0.3333, 0.5, 0.4354], ["Ga", 0.5, 0.8333, 0.4354], ["Ga", 0.5, 0.3333, 0.4354], ["Ga", 0.6667, 0.6667, 0.4354], ["Ga", 0.8333, 1.0, 0.4354], ["Ga", 0.6667, 0.1667, 0.4354], ["Ga", 0.8333, 0.5, 0.4354], ["Ga", 0.0, 0.8333, 0.4354], ["Ga", 1.0, 0.3333, 0.4354], ["N", 0.0, 0.5, 0.4216], ["N", 0.1667, 0.8333, 0.4216], ["N", 0.0, 0.0, 0.4216], ["N", 0.1667, 0.3333, 0.4216], ["N", 0.3333, 0.6667, 0.4216], ["N", 0.3333, 0.1667, 0.4216], ["N", 0.5, 0.5, 0.4216], ["N", 0.6667, 0.8333, 0.4216], ["N", 0.5, 0.0, 0.4216], ["N", 0.6667, 0.3333, 0.4216], ["N", 0.8333, 0.6667, 0.4216], ["N", 0.8333, 0.1667, 0.4216], ["Ga", 0.0, 0.5, 0.3796], ["Ga", 0.1667, 0.8333, 0.3796], ["Ga", 0.0, 0.0, 0.3796], ["Ga", 0.1667, 0.3333, 0.3796], ["Ga", 0.3333, 0.6667, 0.3796], ["Ga", 0.3333, 0.1667, 0.3796], ["Ga", 0.5, 0.5, 0.3796], ["Ga", 0.6667, 0.8333, 0.3796], ["Ga", 0.5, 0.0, 0.3796], ["Ga", 0.6667, 0.3333, 0.3796], ["Ga", 0.8333, 0.6667, 0.3796], ["Ga", 0.8333, 0.1667, 0.3796], ["N", 0.1667, 0.6667, 0.3658], ["N", 0.3333, 1.0, 0.3658], ["N", 0.1667, 0.1667, 0.3658], ["N", 0.3333, 0.5, 0.3658], ["N", 0.5, 0.8333, 0.3658], ["N", 0.5, 0.3333, 0.3658], ["N", 0.6667, 0.6667, 0.3658], ["N", 0.8333, 1.0, 0.3658], ["N", 0.6667, 0.1667, 0.3658], ["N", 0.8333, 0.5, 0.3658], ["N", 0.0, 0.8333, 0.3658], ["N", 1.0, 0.3333, 0.3658], ["H", 0.3333, 1.0, 0.3439], ["H", 0.1667, 0.1667, 0.3439], ["H", 0.3333, 0.5, 0.3439], ["H", 0.5, 0.8333, 0.3439], ["H", 0.6667, 0.6667, 0.3439], ["H", 0.6667, 0.1667, 0.3439], ["H", 0.8333, 0.5, 0.3439], ["H", 0.0, 0.8333, 0.3439], ["H", 1.0, 0.3333, 0.3439], ["Ga", 0.0027, 0.5063, 0.9981], ["Ga", 0.1711, 0.8404, 0.9988], ["Ga", 0.9999, 0.0032, 0.0018], ["Ga", 0.1636, 0.3358, 0.001], ["Ga", 0.3344, 0.6693, 0.0011], ["Ga", 0.3266, 0.1713, 0.0001], ["Ga", 0.4989, 0.503, 0.9998], ["Ga", 0.6671, 0.8378, 0.9994], ["Ga", 0.5024, 0.0109, 0.001], ["Ga", 0.6707, 0.3409, 0.0014], ["Ga", 0.8353, 0.671, 0.0006], ["Ga", 0.8355, 0.1733, 0.0027], ["N", 0.1685, 0.6723, 0.013], ["N", 0.3331, 0.0064, 0.0137], ["N", 0.1629, 0.1701, 0.0154], ["N", 0.3324, 0.5015, 0.0141], ["N", 0.5012, 0.8405, 0.0132], ["N", 0.4995, 0.3365, 0.0127], ["N", 0.6675, 0.6705, 0.0133], ["N", 0.8317, 0.0021, 0.0138], ["N", 0.6675, 0.1736, 0.0155], ["N", 0.8376, 0.5063, 0.0141], ["N", 0.003, 0.8365, 0.0137], ["N", 0.0013, 0.3424, 0.0143], ["Ga", 0.1663, 0.6672, 0.0553], ["Ga", 0.3329, 0.0005, 0.0556], ["Ga", 0.1664, 0.1671, 0.0565], ["Ga", 0.3331, 0.4998, 0.0559], ["Ga", 0.5005, 0.8346, 0.0556], ["Ga", 0.4998, 0.3336, 0.0554], ["Ga", 0.667, 0.6671, 0.0555], ["Ga", 0.8329, 0.9998, 0.056], ["Ga", 0.6664, 0.1675, 0.0566], ["Ga", 0.8347, 0.5009, 0.0558], ["Ga", 0.0009, 0.8335, 0.0557], ["Ga", 0.0007, 0.3354, 0.056], ["N", 0.0, 0.5, 0.0695], ["N", 0.1667, 0.8333, 0.0695], ["N", 0.0, 0.0, 0.0695], ["N", 0.1667, 0.3333, 0.0695], ["N", 0.3333, 0.6667, 0.0695], ["N", 0.3333, 0.1667, 0.0695], ["N", 0.5, 0.5, 0.0695], ["N", 0.6667, 0.8333, 0.0695], ["N", 0.5, 0.0, 0.0695], ["N", 0.6667, 0.3333, 0.0695], ["N", 0.8333, 0.6667, 0.0695], ["N", 0.8333, 0.1667, 0.0695], ["Ga", 0.0, 0.5, 0.1116], ["Ga", 0.1667, 0.8333, 0.1116], ["Ga", 0.0, 0.0, 0.1116], ["Ga", 0.1667, 0.3333, 0.1116], ["Ga", 0.3333, 0.6667, 0.1116], ["Ga", 0.3333, 0.1667, 0.1116], ["Ga", 0.5, 0.5, 0.1116], ["Ga", 0.6667, 0.8333, 0.1116], ["Ga", 0.5, 0.0, 0.1116], ["Ga", 0.6667, 0.3333, 0.1116], ["Ga", 0.8333, 0.6667, 0.1116], ["Ga", 0.8333, 0.1667, 0.1116], ["N", 0.1667, 0.6667, 0.1253], ["N", 0.3333, 1.0, 0.1253], ["N", 0.1667, 0.1667, 0.1253], ["N", 0.3333, 0.5, 0.1253], ["N", 0.5, 0.8333, 0.1253], ["N", 0.5, 0.3333, 0.1253], ["N", 0.6667, 0.6667, 0.1253], ["N", 0.8333, 1.0, 0.1253], ["N", 0.6667, 0.1667, 0.1253], ["N", 0.8333, 0.5, 0.1253], ["N", 0.0, 0.8333, 0.1253], ["N", 1.0, 0.3333, 0.1253], ["Ga", 0.1667, 0.6667, 0.1674], ["Ga", 0.3333, 1.0, 0.1674], ["Ga", 0.1667, 0.1667, 0.1674], ["Ga", 0.3333, 0.5, 0.1674], ["Ga", 0.5, 0.8333, 0.1674], ["Ga", 0.5, 0.3333, 0.1674], ["Ga", 0.6667, 0.6667, 0.1674], ["Ga", 0.8333, 1.0, 0.1674], ["Ga", 0.6667, 0.1667, 0.1674], ["Ga", 0.8333, 0.5, 0.1674], ["Ga", 0.0, 0.8333, 0.1674], ["Ga", 1.0, 0.3333, 0.1674], ["N", 0.0, 0.5, 0.1811], ["N", 0.1667, 0.8333, 0.1811], ["N", 0.0, 0.0, 0.1811], ["N", 0.1667, 0.3333, 0.1811], ["N", 0.3333, 0.6667, 0.1811], ["N", 0.3333, 0.1667, 0.1811], ["N", 0.5, 0.5, 0.1811], ["N", 0.6667, 0.8333, 0.1811], ["N", 0.5, 0.0, 0.1811], ["N", 0.6667, 0.3333, 0.1811], ["N", 0.8333, 0.6667, 0.1811], ["N", 0.8333, 0.1667, 0.1811], ["Ga", 0.0, 0.5, 0.2232], ["Ga", 0.1667, 0.8333, 0.2232], ["Ga", 0.0, 0.0, 0.2232], ["Ga", 0.1667, 0.3333, 0.2232], ["Ga", 0.3333, 0.6667, 0.2232], ["Ga", 0.3333, 0.1667, 0.2232], ["Ga", 0.5, 0.5, 0.2232], ["Ga", 0.6667, 0.8333, 0.2232], ["Ga", 0.5, 0.0, 0.2232], ["Ga", 0.6667, 0.3333, 0.2232], ["Ga", 0.8333, 0.6667, 0.2232], ["Ga", 0.8333, 0.1667, 0.2232], ["N", 0.1667, 0.6667, 0.2369], ["N", 0.3333, 1.0, 0.2369], ["N", 0.1667, 0.1667, 0.2369], ["N", 0.3333, 0.5, 0.2369], ["N", 0.5, 0.8333, 0.2369], ["N", 0.5, 0.3333, 0.2369], ["N", 0.6667, 0.6667, 0.2369], ["N", 0.8333, 1.0, 0.2369], ["N", 0.6667, 0.1667, 0.2369], ["N", 0.8333, 0.5, 0.2369], ["N", 0.0, 0.8333, 0.2369], ["N", 1.0, 0.3333, 0.2369], ["H", 0.3333, 1.0, 0.2589], ["H", 0.1667, 0.1667, 0.2589], ["H", 0.3333, 0.5, 0.2589], ["H", 0.5, 0.8333, 0.2589], ["H", 0.6667, 0.6667, 0.2589], ["H", 0.6667, 0.1667, 0.2589], ["H", 0.8333, 0.5, 0.2589], ["H", 0.0, 0.8333, 0.2589], ["H", 1.0, 0.3333, 0.2589], ["O", 0.9807, 0.0334, 0.6423], ["O", 0.1286, 0.3042, 0.9624], ["O", 0.293, 0.9002, 0.8964], ["Ta", 0.3842, 0.4823, 0.7265], ["O", 0.0515, 0.0966, 0.8028], ["O", 0.7956, 0.1737, 0.8666], ["Dy", 0.7468, 0.6917, 0.8748], ["O", 0.9941, 0.9882, 0.962], ["O", 0.6747, 0.8658, 0.874], ["Ta", 0.9839, 0.8481, 0.9343], ["O", 0.412, 0.8194, 0.8495], ["Ta", 0.6555, 0.6492, 0.6645], ["O", 0.9188, 0.1805, 0.7544], ["O", 0.3399, 0.6637, 0.9612], ["Ta", 0.4621, 0.7002, 0.8715], ["O", 0.5229, 0.6534, 0.6905], ["O", 0.8897, 0.8221, 0.7442], ["O", 0.1403, 0.3419, 0.6437], ["O", 0.5541, 0.4103, 0.8562], ["Ta", 0.6716, 0.1891, 0.6644], ["O", 0.9767, 0.069, 0.697], ["O", 0.5357, 0.1589, 0.6916], ["O", 0.7057, 0.3702, 0.9613], ["O", 0.8306, 0.3492, 0.9161], ["O", 0.1556, 0.1497, 0.8594], ["O", 0.7451, 0.5212, 0.9027], ["Ta", 0.5033, 0.8113, 0.709], ["O", 0.5777, 0.5389, 0.7408], ["Ta", 0.7597, 0.6461, 0.7622], ["O", 0.3531, 0.3829, 0.8168], ["O", 0.5537, 0.205, 0.913], ["O", 0.6309, 0.927, 0.6793], ["O", 0.8945, 0.661, 0.7936], ["O", 0.5216, 0.5172, 0.6404], ["O", 0.9931, 0.495, 0.6413], ["O", 0.2579, 0.3811, 0.7545], ["Ta", 0.9803, 0.8912, 0.7077], ["O", 0.6424, 0.8169, 0.9594], ["Dy", 0.3174, 0.9748, 0.6707], ["Dy", 0.3309, 0.3546, 0.8687], ["O", 0.2395, 0.444, 0.6945], ["O", 0.6933, 0.3322, 0.6397], ["O", 0.7941, 0.1292, 0.6403], ["O", 0.6764, 0.0378, 0.9172], ["O", 0.5477, 0.6241, 0.9024], ["O", 0.4034, 0.7345, 0.9099], ["O", 0.3993, 0.3353, 0.706], ["O", 0.0042, 0.6941, 0.9164], ["O", 0.8391, 0.4776, 0.8418], ["O", 0.4071, 0.6619, 0.7364], ["Ta", 0.9015, 0.5578, 0.6721], ["O", 0.8133, 0.1827, 0.9646], ["O", 0.7141, 0.5492, 0.6885], ["O", 0.1734, 0.0132, 0.7006], ["Ta", 0.1328, 0.1818, 0.9357], ["O", 0.3065, 0.6456, 0.6436], ["Dy", 0.2024, 0.7012, 0.9312], ["Ta", 0.3492, 0.9443, 0.8584], ["O", 0.5147, 0.0652, 0.9622], ["O", 0.5136, 0.045, 0.6419], ["O", 0.8474, 0.8366, 0.9111], ["O", 0.643, 0.6399, 0.793], ["O", 0.7086, 0.8216, 0.6399], ["O", 0.6806, 0.2284, 0.7449], ["O", 0.788, 0.5026, 0.7513], ["Ta", 0.4998, 0.6706, 0.9396], ["O", 0.494, 0.1188, 0.8565], ["O", 0.488, 0.5225, 0.9605], ["O", 0.5573, 0.6351, 0.8451], ["O", 0.7939, 0.3801, 0.689], ["O", 0.3058, 0.1551, 0.6452], ["Ta", 0.0772, 0.0074, 0.8337], ["O", 0.2814, 0.2965, 0.9128], ["O", 0.8084, 0.829, 0.6861], ["O", 0.2986, 0.5327, 0.8678], ["Dy", 0.6158, 0.3622, 0.7185], ["O", 0.169, 0.8246, 0.643], ["Ta", 0.8457, 0.5152, 0.9345], ["Dy", 0.3519, 0.0657, 0.9319], ["O", 0.9757, 0.1359, 0.9101], ["O", 0.2848, 0.1698, 0.9617], ["Dy", 0.0817, 0.2936, 0.7843], ["Ta", 0.7636, 0.1338, 0.7329], ["Ta", 0.6849, 0.1885, 0.9396], ["O", 0.9615, 0.4043, 0.7947], ["O", 0.6291, 0.9426, 0.7375], ["Ta", 0.1644, 0.5075, 0.6646], ["O", 0.6374, 0.3907, 0.801], ["O", 0.2091, 0.9379, 0.8335], ["O", 0.8524, 0.6742, 0.9603], ["O", 0.0132, 0.5364, 0.9579], ["Dy", 0.2072, 0.2188, 0.6771], ["Ta", 0.7992, 0.0447, 0.8896], ["Ta", 0.8423, 0.4743, 0.8025], ["O", 0.3623, 0.8401, 0.6996], ["Dy", 0.6884, 0.3164, 0.8737], ["O", 0.9783, 0.732, 0.6946], ["Ta", 0.8287, 0.0057, 0.6672], ["Ta", 0.5424, 0.4804, 0.8186], ["O", 0.1901, 0.8572, 0.9584], ["O", 0.0693, 0.5664, 0.6897], ["O", 0.8301, 0.6422, 0.6422], ["O", 0.9147, 0.8688, 0.8494], ["O", 0.8095, 0.1637, 0.6925], ["O", 0.1354, 0.0072, 0.9171]]}, "structure_after_r2scan": {"lattice_angstrom": [[9.567, 5.524, 0.0], [-9.567, 5.524, 0.0], [0.0, 0.0, 46.547]], "sites_fractional": [["Ga", 0.999, 0.4996, 0.6013], ["Ga", 0.1687, 0.8331, 0.6049], ["Ga", 0.0005, 0.0023, 0.6034], ["Ga", 0.1644, 0.3321, 0.6036], ["Ga", 0.3327, 0.6667, 0.6032], ["Ga", 0.3323, 0.1645, 0.6063], ["Ga", 0.5021, 0.4994, 0.6017], ["Ga", 0.6724, 0.8322, 0.6021], ["Ga", 0.5032, 0.0052, 0.6038], ["Ga", 0.669, 0.3324, 0.6022], ["Ga", 0.8376, 0.6664, 0.6024], ["Ga", 0.832, 0.1635, 0.6015], ["N", 0.1674, 0.6662, 0.5888], ["N", 0.3354, 0.0016, 0.5899], ["N", 0.1689, 0.1686, 0.5901], ["N", 0.3332, 0.4992, 0.5898], ["N", 0.5026, 0.8344, 0.5912], ["N", 0.4995, 0.3301, 0.5902], ["N", 0.6699, 0.6654, 0.5882], ["N", 0.8345, 0.9997, 0.5881], ["N", 0.6682, 0.1663, 0.5881], ["N", 0.8339, 0.4997, 0.5882], ["N", 0.0023, 0.836, 0.59], ["N", 0.9991, 0.3316, 0.5892], ["Ga", 0.167, 0.6674, 0.5472], ["Ga", 0.3335, 0.0006, 0.548], ["Ga", 0.1676, 0.167, 0.5478], ["Ga", 0.3329, 0.4998, 0.5474], ["Ga", 0.5003, 0.834, 0.5478], ["Ga", 0.4992, 0.3318, 0.5477], ["Ga", 0.6675, 0.6666, 0.5467], ["Ga", 0.8339, 0.0, 0.5467], ["Ga", 0.6666, 0.1663, 0.5467], ["Ga", 0.8332, 0.5, 0.5467], ["Ga", 0.0008, 0.8341, 0.5477], ["Ga", 0.0, 0.333, 0.547], ["N", 0.0, 0.5, 0.5332], ["N", 0.1667, 0.8333, 0.5332], ["N", 0.0, 0.0, 0.5332], ["N", 0.1667, 0.3333, 0.5332], ["N", 0.3333, 0.6667, 0.5332], ["N", 0.3333, 0.1667, 0.5332], ["N", 0.5, 0.5, 0.5332], ["N", 0.6667, 0.8333, 0.5332], ["N", 0.5, 0.0, 0.5332], ["N", 0.6667, 0.3333, 0.5332], ["N", 0.8333, 0.6667, 0.5332], ["N", 0.8333, 0.1667, 0.5332], ["Ga", 0.0, 0.5, 0.4912], ["Ga", 0.1667, 0.8333, 0.4912], ["Ga", 0.0, 0.0, 0.4912], ["Ga", 0.1667, 0.3333, 0.4912], ["Ga", 0.3333, 0.6667, 0.4912], ["Ga", 0.3333, 0.1667, 0.4912], ["Ga", 0.5, 0.5, 0.4912], ["Ga", 0.6667, 0.8333, 0.4912], ["Ga", 0.5, 0.0, 0.4912], ["Ga", 0.6667, 0.3333, 0.4912], ["Ga", 0.8333, 0.6667, 0.4912], ["Ga", 0.8333, 0.1667, 0.4912], ["N", 0.1667, 0.6667, 0.4774], ["N", 0.3333, 1.0, 0.4774], ["N", 0.1667, 0.1667, 0.4774], ["N", 0.3333, 0.5, 0.4774], ["N", 0.5, 0.8333, 0.4774], ["N", 0.5, 0.3333, 0.4774], ["N", 0.6667, 0.6667, 0.4774], ["N", 0.8333, 1.0, 0.4774], ["N", 0.6667, 0.1667, 0.4774], ["N", 0.8333, 0.5, 0.4774], ["N", 0.0, 0.8333, 0.4774], ["N", 1.0, 0.3333, 0.4774], ["Ga", 0.1667, 0.6667, 0.4354], ["Ga", 0.3333, 1.0, 0.4354], ["Ga", 0.1667, 0.1667, 0.4354], ["Ga", 0.3333, 0.5, 0.4354], ["Ga", 0.5, 0.8333, 0.4354], ["Ga", 0.5, 0.3333, 0.4354], ["Ga", 0.6667, 0.6667, 0.4354], ["Ga", 0.8333, 1.0, 0.4354], ["Ga", 0.6667, 0.1667, 0.4354], ["Ga", 0.8333, 0.5, 0.4354], ["Ga", 0.0, 0.8333, 0.4354], ["Ga", 1.0, 0.3333, 0.4354], ["N", 0.0, 0.5, 0.4216], ["N", 0.1667, 0.8333, 0.4216], ["N", 0.0, 0.0, 0.4216], ["N", 0.1667, 0.3333, 0.4216], ["N", 0.3333, 0.6667, 0.4216], ["N", 0.3333, 0.1667, 0.4216], ["N", 0.5, 0.5, 0.4216], ["N", 0.6667, 0.8333, 0.4216], ["N", 0.5, 0.0, 0.4216], ["N", 0.6667, 0.3333, 0.4216], ["N", 0.8333, 0.6667, 0.4216], ["N", 0.8333, 0.1667, 0.4216], ["Ga", 0.0, 0.5, 0.3796], ["Ga", 0.1667, 0.8333, 0.3796], ["Ga", 0.0, 0.0, 0.3796], ["Ga", 0.1667, 0.3333, 0.3796], ["Ga", 0.3333, 0.6667, 0.3796], ["Ga", 0.3333, 0.1667, 0.3796], ["Ga", 0.5, 0.5, 0.3796], ["Ga", 0.6667, 0.8333, 0.3796], ["Ga", 0.5, 0.0, 0.3796], ["Ga", 0.6667, 0.3333, 0.3796], ["Ga", 0.8333, 0.6667, 0.3796], ["Ga", 0.8333, 0.1667, 0.3796], ["N", 0.1667, 0.6667, 0.3658], ["N", 0.3333, 1.0, 0.3658], ["N", 0.1667, 0.1667, 0.3658], ["N", 0.3333, 0.5, 0.3658], ["N", 0.5, 0.8333, 0.3658], ["N", 0.5, 0.3333, 0.3658], ["N", 0.6667, 0.6667, 0.3658], ["N", 0.8333, 1.0, 0.3658], ["N", 0.6667, 0.1667, 0.3658], ["N", 0.8333, 0.5, 0.3658], ["N", 0.0, 0.8333, 0.3658], ["N", 1.0, 0.3333, 0.3658], ["H", 0.3333, 1.0, 0.3439], ["H", 0.1667, 0.1667, 0.3439], ["H", 0.3333, 0.5, 0.3439], ["H", 0.5, 0.8333, 0.3439], ["H", 0.6667, 0.6667, 0.3439], ["H", 0.6667, 0.1667, 0.3439], ["H", 0.8333, 0.5, 0.3439], ["H", 0.0, 0.8333, 0.3439], ["H", 1.0, 0.3333, 0.3439], ["Ga", 0.0016, 0.5025, 0.9976], ["Ga", 0.1708, 0.8376, 0.9983], ["Ga", 0.9993, 0.9996, 0.0006], ["Ga", 0.1633, 0.3318, 0.9999], ["Ga", 0.3334, 0.6656, 0.0013], ["Ga", 0.326, 0.1672, 0.0001], ["Ga", 0.4979, 0.4995, 0.0], ["Ga", 0.6659, 0.8336, 0.9993], ["Ga", 0.5029, 0.008, 0.9996], ["Ga", 0.6701, 0.337, 0.9997], ["Ga", 0.8347, 0.6668, 0.9997], ["Ga", 0.8349, 0.1708, 0.0023], ["N", 0.1673, 0.6691, 0.0127], ["N", 0.334, 0.0031, 0.0133], ["N", 0.1616, 0.1665, 0.015], ["N", 0.3311, 0.4977, 0.0141], ["N", 0.5007, 0.8376, 0.0129], ["N", 0.4997, 0.3332, 0.0125], ["N", 0.6675, 0.6672, 0.0132], ["N", 0.8316, 0.9991, 0.0134], ["N", 0.6666, 0.171, 0.0148], ["N", 0.8363, 0.5022, 0.0135], ["N", 0.0022, 0.8334, 0.0132], ["N", 0.002, 0.3395, 0.0139], ["Ga", 0.166, 0.6669, 0.0551], ["Ga", 0.3332, 0.0001, 0.0553], ["Ga", 0.1659, 0.1668, 0.0562], ["Ga", 0.3326, 0.4991, 0.0559], ["Ga", 0.5004, 0.8346, 0.0554], ["Ga", 0.5001, 0.3331, 0.0552], ["Ga", 0.6671, 0.6668, 0.0554], ["Ga", 0.8331, 0.9995, 0.0557], ["Ga", 0.666, 0.1673, 0.0561], ["Ga", 0.8343, 0.5002, 0.0554], ["Ga", 0.0007, 0.8332, 0.0554], ["Ga", 0.001, 0.3353, 0.0556], ["N", 0.0, 0.5, 0.0695], ["N", 0.1667, 0.8333, 0.0695], ["N", 0.0, 0.0, 0.0695], ["N", 0.1667, 0.3333, 0.0695], ["N", 0.3333, 0.6667, 0.0695], ["N", 0.3333, 0.1667, 0.0695], ["N", 0.5, 0.5, 0.0695], ["N", 0.6667, 0.8333, 0.0695], ["N", 0.5, 0.0, 0.0695], ["N", 0.6667, 0.3333, 0.0695], ["N", 0.8333, 0.6667, 0.0695], ["N", 0.8333, 0.1667, 0.0695], ["Ga", 0.0, 0.5, 0.1116], ["Ga", 0.1667, 0.8333, 0.1116], ["Ga", 0.0, 0.0, 0.1116], ["Ga", 0.1667, 0.3333, 0.1116], ["Ga", 0.3333, 0.6667, 0.1116], ["Ga", 0.3333, 0.1667, 0.1116], ["Ga", 0.5, 0.5, 0.1116], ["Ga", 0.6667, 0.8333, 0.1116], ["Ga", 0.5, 0.0, 0.1116], ["Ga", 0.6667, 0.3333, 0.1116], ["Ga", 0.8333, 0.6667, 0.1116], ["Ga", 0.8333, 0.1667, 0.1116], ["N", 0.1667, 0.6667, 0.1253], ["N", 0.3333, 1.0, 0.1253], ["N", 0.1667, 0.1667, 0.1253], ["N", 0.3333, 0.5, 0.1253], ["N", 0.5, 0.8333, 0.1253], ["N", 0.5, 0.3333, 0.1253], ["N", 0.6667, 0.6667, 0.1253], ["N", 0.8333, 1.0, 0.1253], ["N", 0.6667, 0.1667, 0.1253], ["N", 0.8333, 0.5, 0.1253], ["N", 0.0, 0.8333, 0.1253], ["N", 1.0, 0.3333, 0.1253], ["Ga", 0.1667, 0.6667, 0.1674], ["Ga", 0.3333, 1.0, 0.1674], ["Ga", 0.1667, 0.1667, 0.1674], ["Ga", 0.3333, 0.5, 0.1674], ["Ga", 0.5, 0.8333, 0.1674], ["Ga", 0.5, 0.3333, 0.1674], ["Ga", 0.6667, 0.6667, 0.1674], ["Ga", 0.8333, 1.0, 0.1674], ["Ga", 0.6667, 0.1667, 0.1674], ["Ga", 0.8333, 0.5, 0.1674], ["Ga", 0.0, 0.8333, 0.1674], ["Ga", 1.0, 0.3333, 0.1674], ["N", 0.0, 0.5, 0.1811], ["N", 0.1667, 0.8333, 0.1811], ["N", 0.0, 0.0, 0.1811], ["N", 0.1667, 0.3333, 0.1811], ["N", 0.3333, 0.6667, 0.1811], ["N", 0.3333, 0.1667, 0.1811], ["N", 0.5, 0.5, 0.1811], ["N", 0.6667, 0.8333, 0.1811], ["N", 0.5, 0.0, 0.1811], ["N", 0.6667, 0.3333, 0.1811], ["N", 0.8333, 0.6667, 0.1811], ["N", 0.8333, 0.1667, 0.1811], ["Ga", 0.0, 0.5, 0.2232], ["Ga", 0.1667, 0.8333, 0.2232], ["Ga", 0.0, 0.0, 0.2232], ["Ga", 0.1667, 0.3333, 0.2232], ["Ga", 0.3333, 0.6667, 0.2232], ["Ga", 0.3333, 0.1667, 0.2232], ["Ga", 0.5, 0.5, 0.2232], ["Ga", 0.6667, 0.8333, 0.2232], ["Ga", 0.5, 0.0, 0.2232], ["Ga", 0.6667, 0.3333, 0.2232], ["Ga", 0.8333, 0.6667, 0.2232], ["Ga", 0.8333, 0.1667, 0.2232], ["N", 0.1667, 0.6667, 0.2369], ["N", 0.3333, 1.0, 0.2369], ["N", 0.1667, 0.1667, 0.2369], ["N", 0.3333, 0.5, 0.2369], ["N", 0.5, 0.8333, 0.2369], ["N", 0.5, 0.3333, 0.2369], ["N", 0.6667, 0.6667, 0.2369], ["N", 0.8333, 1.0, 0.2369], ["N", 0.6667, 0.1667, 0.2369], ["N", 0.8333, 0.5, 0.2369], ["N", 0.0, 0.8333, 0.2369], ["N", 1.0, 0.3333, 0.2369], ["H", 0.3333, 1.0, 0.2589], ["H", 0.1667, 0.1667, 0.2589], ["H", 0.3333, 0.5, 0.2589], ["H", 0.5, 0.8333, 0.2589], ["H", 0.6667, 0.6667, 0.2589], ["H", 0.6667, 0.1667, 0.2589], ["H", 0.8333, 0.5, 0.2589], ["H", 0.0, 0.8333, 0.2589], ["H", 1.0, 0.3333, 0.2589], ["O", 0.9898, 0.0348, 0.6422], ["O", 0.1352, 0.2969, 0.9611], ["O", 0.2938, 0.8939, 0.8963], ["Ta", 0.4088, 0.4967, 0.7251], ["O", 0.0684, 0.1032, 0.8037], ["O", 0.7927, 0.1482, 0.8657], ["Dy", 0.7141, 0.6644, 0.8761], ["O", 0.994, 0.9805, 0.9607], ["O", 0.6501, 0.8393, 0.8761], ["Ta", 0.9803, 0.8338, 0.9334], ["O", 0.3876, 0.8042, 0.8478], ["Ta", 0.669, 0.6536, 0.6643], ["O", 0.9562, 0.1753, 0.7542], ["O", 0.3359, 0.6539, 0.9613], ["Ta", 0.445, 0.6967, 0.8709], ["O", 0.5409, 0.6667, 0.6908], ["O", 0.9047, 0.814, 0.7459], ["O", 0.1485, 0.3428, 0.6442], ["O", 0.5803, 0.4224, 0.8513], ["Ta", 0.6823, 0.1856, 0.6666], ["O", 0.9926, 0.0715, 0.6975], ["O", 0.5524, 0.157, 0.6955], ["O", 0.7019, 0.3614, 0.9596], ["O", 0.8338, 0.3367, 0.9147], ["O", 0.1948, 0.1825, 0.8578], ["O", 0.7458, 0.5058, 0.9], ["Ta", 0.524, 0.8248, 0.7101], ["O", 0.5956, 0.546, 0.7411], ["Ta", 0.7724, 0.6394, 0.7646], ["O", 0.3513, 0.3891, 0.8122], ["O", 0.5607, 0.1846, 0.91], ["O", 0.6477, 0.9415, 0.6795], ["O", 0.8854, 0.6159, 0.7941], ["O", 0.5309, 0.5233, 0.6408], ["O", 0.0006, 0.498, 0.6415], ["O", 0.2837, 0.3882, 0.7523], ["Ta", 0.9921, 0.8903, 0.7092], ["O", 0.6385, 0.8047, 0.9594], ["Dy", 0.3263, 0.9754, 0.6716], ["Dy", 0.365, 0.3818, 0.8718], ["O", 0.2581, 0.4539, 0.6942], ["O", 0.6995, 0.3261, 0.641], ["O", 0.8089, 0.1358, 0.6416], ["O", 0.6984, 0.021, 0.9171], ["O", 0.5259, 0.5914, 0.9027], ["O", 0.4053, 0.7322, 0.9105], ["O", 0.4211, 0.3473, 0.7044], ["O", 0.0019, 0.682, 0.9157], ["O", 0.7932, 0.3694, 0.8265], ["O", 0.432, 0.6748, 0.7374], ["Ta", 0.9094, 0.5569, 0.6727], ["O", 0.8176, 0.1813, 0.9643], ["O", 0.7248, 0.5502, 0.6886], ["O", 0.1852, 0.0148, 0.7016], ["Ta", 0.1355, 0.1699, 0.9348], ["O", 0.3118, 0.6478, 0.6434], ["Dy", 0.2002, 0.6945, 0.9311], ["Ta", 0.3329, 0.935, 0.8579], ["O", 0.5174, 0.052, 0.9602], ["O", 0.5218, 0.0459, 0.6432], ["O", 0.8413, 0.8189, 0.9099], ["O", 0.6646, 0.6581, 0.7957], ["O", 0.7194, 0.8253, 0.6405], ["O", 0.7425, 0.2581, 0.7565], ["O", 0.8101, 0.5078, 0.7468], ["Ta", 0.4942, 0.66, 0.94], ["O", 0.4782, 0.1096, 0.8545], ["O", 0.4822, 0.5117, 0.9608], ["O", 0.5283, 0.615, 0.8462], ["O", 0.8019, 0.378, 0.6899], ["O", 0.3154, 0.1575, 0.6459], ["Ta", 0.0805, 0.0302, 0.8377], ["O", 0.2935, 0.2723, 0.9124], ["O", 0.8218, 0.8333, 0.6871], ["O", 0.2832, 0.5225, 0.8717], ["Dy", 0.6279, 0.3675, 0.7188], ["O", 0.1801, 0.8312, 0.643], ["Ta", 0.8412, 0.4961, 0.9333], ["Dy", 0.3577, 0.065, 0.9305], ["O", 0.9837, 0.1281, 0.9088], ["O", 0.2822, 0.1535, 0.962], ["Dy", 0.1279, 0.3106, 0.7852], ["Ta", 0.8012, 0.1502, 0.7364], ["Ta", 0.6904, 0.1637, 0.9362], ["O", 0.0016, 0.4173, 0.7869], ["O", 0.6539, 0.9637, 0.7378], ["Ta", 0.1735, 0.5088, 0.6648], ["O", 0.6163, 0.3992, 0.7888], ["O", 0.1745, 0.9211, 0.8383], ["O", 0.8518, 0.6654, 0.9595], ["O", 0.0105, 0.5272, 0.9573], ["Dy", 0.2221, 0.2237, 0.6781], ["Ta", 0.8136, 0.0209, 0.8855], ["Ta", 0.8364, 0.4214, 0.7887], ["O", 0.3781, 0.8433, 0.7], ["Dy", 0.6892, 0.2944, 0.8689], ["O", 0.991, 0.7354, 0.6941], ["Ta", 0.8458, 0.0111, 0.6681], ["Ta", 0.5432, 0.4784, 0.8139], ["O", 0.1872, 0.8483, 0.9579], ["O", 0.0751, 0.5636, 0.6902], ["O", 0.8374, 0.6439, 0.6423], ["O", 0.9086, 0.9472, 0.8572], ["O", 0.829, 0.171, 0.6953], ["O", 0.133, 0.9924, 0.9162]]}, "definitions": "The barrier for holes is the channel's valence edge less the insulator's, and that for electrons is the insulator's conduction edge less the channel's. By our own rule, the glass's valence edge passes over one filled level for every 20 anions, which in oxides usually puts it 0.2 to 0.7 eV under the highest, and with nitrogen can put it further. Its conduction edge passes over up to as many empty levels that are spread over fewer than ten atoms.", "notes_on_the_results": {"known_limit": "Against 12 measured cases on GaN and SiC, ten of this method's conduction edges were within about 0.8 eV, as often high as low. MgO's was about 3 eV too low, and that of an oxide of Al and Ti 1.5 eV too high. So a change in the barrier for electrons between insulators was no better than predicting none. Where our DFT code holds a lanthanide's 4f shell in the core, it uses pslibrary's PAW files with an added f projector. That projector was set by agreement with VASP, so a repeat in VASP isn't wholly independent. "}, "run_times": ["r²SCAN and HSE06 on the channel's crystal in our DFT code (4 atoms): 11 s on 16 vCPUs (Intel Xeon).", "melt, quench and vibrations of the glass with PET-MAD, 6 runs (96 atoms): 2,187 to 2,338 s each on 4 vCPUs (AMD EPYC).", "r²SCAN relaxation of the glass in our DFT code, 6 runs (96 atoms): 128 to 1,449 s each on 16 vCPUs (AMD EPYC, Intel Xeon).", "levels of the glass in our DFT code, once with HSE06 and twice with dielectric-dependent PBE0, 6 runs (96 atoms): 197 to 603 s each on 16 vCPUs (AMD EPYC, Intel Xeon).", "melt and quench of the insulator on the channel with PET-MAD, 10 runs (273 atoms): 605 to 2,286 s each on 16 vCPUs (AMD EPYC, Intel Xeon).", "r²SCAN relaxation of the stack in our DFT code, 10 runs (363 atoms): 354 to 879 s each on 16 vCPUs (AMD EPYC, Intel Xeon)."]}